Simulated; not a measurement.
{"formula": "ZrTiGa6", "space_group": "P4/mmm", "property": "Bader charges", "method": {"name": "r²SCAN, with Bader's analysis of the density", "program": "our DFT code", "known_error": "In our tests on over 100 crystals, our DFT code's and VASP's mean charges of an element differed by 0.01 e in the median, and by about 0.3 e at most, in perchlorates, where our DFT code's match a calculation with all the electrons."}, "notes": ["Sites are numbered by element in the order of the structure's list, and are given only where an element's atoms differ by 0.05 e or more.", "A Bader charge is not an oxidation state: in a salt it's usually smaller, and in an alloy it also counts how the atoms share the space.", "Our own script averages the atoms' charges, and gives any maximum of the density on a bond between two like atoms of a non-metal or metalloid to those atoms.", "Electrons between the atoms, as in an electride, count as an atom's unless the density has a maximum there."], "values": {"mean_charges_e": {"Zr": 1.29, "Ti": 1.19, "Ga": -0.41}, "charges_of_unlike_sites_e": {"Ga1": -0.44, "Ga2": -0.37, "Ga3": -0.42}, "mean_basin_volumes_Å3": {"Zr": 14.8, "Ti": 11.3, "Ga": 17.4}}, "structure": {"cell": {"a": 4.032, "c": 8.023}, "sites": [["Zr", "1a", 0, 0, 0], ["Ti", "1b", 0, 0, 0.5], ["Ga", "1c", 0.5, 0.5, 0], ["Ga", "1d", 0.5, 0.5, 0.5], ["Ga", "4i", 0, 0.5, 0.2597]], "relaxed_in": "r²SCAN", "starting_structure": "a calculated one from the Alexandria database"}, "ground_state": {"method": "r²SCAN", "program": "our DFT code", "energy_above_hull_meV_per_atom": 62, "magnetic_order": "none"}, "run_times": {"this_property": ["Our DFT code, r²SCAN single point with Bader charges (8 atoms, 648 k-points): 34 s on 4 vCPUs (Intel Xeon)."]}}